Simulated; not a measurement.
{"material": "amorphous Ho₀.₉Ti₀.₁O₁.₅₅ on Ge", "family": "amorphous insulators on silicon, germanium and other cubic channels", "design": {"channel": "Ge", "host": "Ho", "guest": "Ti", "share": 0.1, "nitrogen": 0}, "what": "one periodic stack of amorphous Ho₀.₉Ti₀.₁O₁.₅₅ and Ge(001), with two interfaces", "formula": "Ho42Ti5Ge88O89", "method": "A stack is periodic, with two abrupt interfaces on Ge(001), and has no native oxide, interlayer, hydrogen or fixed charge. The insulator has just enough extra anions to take the electrons of the faces' cut bonds. The insulator was melted and quenched between the faces by the learned potential PET-MAD, with every mass set to 25 u, under restraints that keep the channel whole, its back bonds free of anions, the anions apart and the film unpolarised. Then r²SCAN relaxed it for up to about eight steps at one k-point, with the channel's inner planes held, and lined up the two sides by the potentials at their atoms. The insulator's edges are medians over 6 cells of the glass alone, which PET-MAD quenched and r²SCAN relaxed. They are from PBE0 with 1/ε∞ of exact exchange, in one snapshot of PET-MAD's zero-point and 300 K vibrations. The channel's edges are HSE06's at r²SCAN's lattice, with the valence edge raised as spin–orbit coupling raises r²SCAN's. The code is our DFT code, but for the channel's lattice and spin–orbit shift and the glass's ε∞, which are VASP's.", "check_against_measurements": {"summary": "This method failed its check, against internal photoemission from one group on 12 channels and photoemission from seven groups on silicon. Between channels, a change in the insulator's conduction edge over the channel's valence edge was 0.68 eV off (root mean square), where 0.5 was allowed and predicting no change gives 0.70. A change of insulator was 0.69 eV off for electrons, against 0.64, and 0.87 for holes, against 0.92. Without silica, both were about twice as far off as predicting no change. Against internal photoemission, the conduction edges of insulators other than silica lay 0.5 eV too low on silicon, on average, and 0.5 eV too high on germanium. Barriers for holes were 0.7 eV too high on average, and Al₂O₃'s and HfO₂'s on silicon 0.9 to 2.3 eV too high. Nine of the alloy channels weren't compared, SiGe among them. The channel's gap, which the barrier for electrons subtracts, is unchecked, as are the density, the permittivity and the bonds.", "properties": {}}, "known_limit": "Where our DFT code holds a lanthanide's 4f shell in the core, it uses pslibrary's PAW files with an added f projector. That projector was set by agreement with VASP, so a repeat in VASP isn't wholly independent.", "caveats": ["The potential feels no long-range field, and it sets where the ions near the interface end up, and so the interface's dipole. Melting eight pairs again in r²SCAN moved their mean barriers by up to 0.7 eV, and the standard errors leave that out.", "A stack has a gap if r²SCAN gives it over 0.3 eV at its one k-point. The others are averaged in, and the mean is unsound if they are the majority.", "The learned potential treated Ho as Y. DFT has Ho with its 4f shell in the core, so the edges leave out any 4f levels.", "By our own rule, a cell is partly crystallised if its cations' strongest Bragg peak is over half a perfect crystal's. Glassy ones have 0.15 to 0.4 of it, and some lie between.", "The hybrid's gaps of these glasses can miss those of real films by about 2 eV either way. Silica's is 9.9 eV against a measured 8.9 (Afanas'ev and Stesmans, 2000)."], "this_stack": {"electron_barrier_ev": 2.412, "hole_barrier_ev": 2.728, "r2scan_gap_at_one_k_point_ev": 0.895}, "mean_of_all_stacks": {"electron_barrier_ev": 2.555, "hole_barrier_ev": 2.584, "percent_with_a_gap": 90.0}, "partly_crystallised": false, "strongest_bragg_peak_of_the_cations": 0.27, "mean_atom_of_the_channel_faces": {"bonds_to_insulator_anions": 2.125, "bonds_to_insulator_cations": 0.0, "bonds_along_the_face": 0.0, "share_with_under_four_bonds": 0.062}, "largest_force_left_ev_angstrom": 0.207, "quench_ps": 14.1, "structure_from_learned_potential": {"lattice_angstrom": [[11.361, 0.0, 0.0], [0.0, 11.361, 0.0], [0.0, 0.0, 31.557]], "sites_fractional": [["Ge", 0.0438, 0.0161, 0.4488], ["Ge", 0.21, 0.2673, 0.4698], ["Ge", 0.009, 0.5146, 0.4582], ["Ge", 0.2346, 0.7269, 0.4509], ["Ge", 0.5348, 0.0166, 0.4491], ["Ge", 0.7467, 0.2362, 0.4494], ["Ge", 0.54, 0.5149, 0.4566], ["Ge", 0.7427, 0.7318, 0.454], ["Ge", 0.1187, 0.3824, 0.4095], ["Ge", 0.3931, 0.1339, 0.4089], ["Ge", 0.1383, 0.8719, 0.4025], ["Ge", 0.3823, 0.6136, 0.4106], ["Ge", 0.6408, 0.3825, 0.4058], ["Ge", 0.8851, 0.1196, 0.4076], ["Ge", 0.6386, 0.8698, 0.4065], ["Ge", 0.8845, 0.6242, 0.4078], ["Ge", 0.0026, 0.2515, 0.3623], ["Ge", 0.2593, 0.0078, 0.3615], ["Ge", 0.0006, 0.7536, 0.3606], ["Ge", 0.254, 0.4973, 0.3629], ["Ge", 0.5078, 0.2609, 0.3612], ["Ge", 0.7556, 0.0002, 0.3611], ["Ge", 0.4993, 0.7489, 0.3633], ["Ge", 0.7592, 0.5066, 0.3603], ["Ge", 0.125, 0.125, 0.315], ["Ge", 0.375, 0.375, 0.315], ["Ge", 0.125, 0.625, 0.315], ["Ge", 0.375, 0.875, 0.315], ["Ge", 0.625, 0.125, 0.315], ["Ge", 0.875, 0.375, 0.315], ["Ge", 0.625, 0.625, 0.315], ["Ge", 0.875, 0.875, 0.315], ["Ge", 0.0, 0.0, 0.27], ["Ge", 0.25, 0.25, 0.27], ["Ge", 0.0, 0.5, 0.27], ["Ge", 0.25, 0.75, 0.27], ["Ge", 0.5, 0.0, 0.27], ["Ge", 0.75, 0.25, 0.27], ["Ge", 0.5, 0.5, 0.27], ["Ge", 0.75, 0.75, 0.27], ["Ge", 0.125, 0.375, 0.225], ["Ge", 0.375, 0.125, 0.225], ["Ge", 0.125, 0.875, 0.225], ["Ge", 0.375, 0.625, 0.225], ["Ge", 0.625, 0.375, 0.225], ["Ge", 0.875, 0.125, 0.225], ["Ge", 0.625, 0.875, 0.225], ["Ge", 0.875, 0.625, 0.225], ["Ge", 0.0, 0.25, 0.18], ["Ge", 0.25, 0.0, 0.18], ["Ge", 0.0, 0.75, 0.18], ["Ge", 0.25, 0.5, 0.18], ["Ge", 0.5, 0.25, 0.18], ["Ge", 0.75, 0.0, 0.18], ["Ge", 0.5, 0.75, 0.18], ["Ge", 0.75, 0.5, 0.18], ["Ge", 0.125, 0.125, 0.135], ["Ge", 0.375, 0.375, 0.135], ["Ge", 0.125, 0.625, 0.135], ["Ge", 0.375, 0.875, 0.135], ["Ge", 0.625, 0.125, 0.135], ["Ge", 0.875, 0.375, 0.135], ["Ge", 0.625, 0.625, 0.135], ["Ge", 0.875, 0.875, 0.135], ["Ge", 0.9897, 0.0083, 0.0886], ["Ge", 0.2452, 0.2514, 0.0918], ["Ge", 0.9951, 0.5112, 0.0873], ["Ge", 0.2416, 0.7508, 0.0891], ["Ge", 0.5053, 0.9932, 0.0912], ["Ge", 0.7498, 0.2536, 0.0879], ["Ge", 0.508, 0.4978, 0.0923], ["Ge", 0.7463, 0.7532, 0.0862], ["Ge", 0.1321, 0.384, 0.0464], ["Ge", 0.3637, 0.1104, 0.0531], ["Ge", 0.1027, 0.8751, 0.0444], ["Ge", 0.3813, 0.6189, 0.0504], ["Ge", 0.6357, 0.3921, 0.0424], ["Ge", 0.8615, 0.1261, 0.0389], ["Ge", 0.6311, 0.8919, 0.0388], ["Ge", 0.8614, 0.6272, 0.0372], ["Ge", 0.9925, 0.2766, 0.0036], ["Ge", 0.2511, 0.9823, 0.0046], ["Ge", 0.9584, 0.7865, 0.992], ["Ge", 0.3024, 0.4598, 0.0043], ["Ge", 0.4904, 0.247, 0.019], ["Ge", 0.709, 0.0516, 0.9795], ["Ge", 0.474, 0.7673, 0.0056], ["Ge", 0.7697, 0.4898, 0.977], ["Ti", 0.1975, 0.9593, 0.8763], ["Ho", 0.1293, 0.9796, 0.7181], ["O", 0.2141, 0.6336, 0.7992], ["O", 0.3006, 0.8102, 0.4919], ["O", 0.6778, 0.316, 0.6752], ["O", 0.6246, 0.1423, 0.4684], ["Ho", 0.0659, 0.6188, 0.699], ["Ho", 0.6028, 0.6641, 0.7373], ["O", 0.2168, 0.8958, 0.8238], ["O", 0.4867, 0.7108, 0.9534], ["O", 0.0049, 0.948, 0.776], ["O", 0.3697, 0.9614, 0.7343], ["O", 0.1996, 0.4292, 0.6024], ["O", 0.6099, 0.6533, 0.4718], ["Ho", 0.2457, 0.7275, 0.9431], ["O", 0.4916, 0.4158, 0.898], ["Ho", 0.0173, 0.0464, 0.6197], ["Ti", 0.3619, 0.0979, 0.7613], ["O", 0.2423, 0.3623, 0.8006], ["O", 0.3069, 0.858, 0.8986], ["O", 0.4384, 0.7196, 0.7733], ["Ho", 0.1089, 0.3125, 0.7456], ["Ho", 0.9448, 0.8292, 0.5428], ["O", 0.4256, 0.0914, 0.8148], ["O", 0.7241, 0.0076, 0.8415], ["O", 0.7857, 0.1432, 0.9397], ["O", 0.9638, 0.9898, 0.6857], ["O", 0.0428, 0.2217, 0.6883], ["O", 0.5784, 0.8732, 0.5865], ["O", 0.4392, 0.5748, 0.7098], ["O", 0.2388, 0.6269, 0.8849], ["O", 0.7017, 0.6859, 0.6674], ["O", 0.7404, 0.3758, 0.8013], ["O", 0.9687, 0.6463, 0.8314], ["Ho", 0.5899, 0.2678, 0.9234], ["O", 0.064, 0.6821, 0.5639], ["Ho", 0.7766, 0.1861, 0.8126], ["O", 0.8797, 0.1984, 0.6209], ["O", 0.3795, 0.3244, 0.9839], ["O", 0.4646, 0.1863, 0.732], ["Ho", 0.1006, 0.5028, 0.5454], ["O", 0.1373, 0.1955, 0.5991], ["Ho", 0.2291, 0.9737, 0.5276], ["O", 0.3457, 0.2784, 0.6399], ["Ho", 0.8622, 0.1496, 0.7016], ["O", 0.2152, 0.3305, 0.5208], ["O", 0.1541, 0.1154, 0.4745], ["O", 0.5497, 0.8314, 0.8605], ["Ho", 0.0304, 0.3396, 0.6333], ["O", 0.6451, 0.9677, 0.9337], ["O", 0.618, 0.2273, 0.8579], ["O", 0.5139, 0.6394, 0.5599], ["O", 0.9435, 0.4773, 0.6734], ["O", 0.9061, 0.3982, 0.9812], ["Ho", 0.8494, 0.8247, 0.692], ["O", 0.978, 0.464, 0.8872], ["O", 0.8099, 0.2847, 0.4958], ["Ho", 0.5411, 0.0315, 0.869], ["Ho", 0.6497, 0.7766, 0.9227], ["Ho", 0.3577, 0.7472, 0.8367], ["O", 0.9982, 0.7495, 0.6553], ["O", 0.2105, 0.4596, 0.7142], ["Ho", 0.0536, 0.0921, 0.8149], ["O", 0.8016, 0.7967, 0.8789], ["O", 0.6839, 0.6283, 0.8069], ["Ho", 0.5847, 0.0067, 0.7119], ["Ho", 0.1154, 0.4941, 0.8364], ["O", 0.1571, 0.7903, 0.7305], ["Ho", 0.3434, 0.5134, 0.77], ["Ho", 0.604, 0.469, 0.8396], ["Ho", 0.6963, 0.0154, 0.606], ["O", 0.3449, 0.1226, 0.5643], ["O", 0.7088, 0.5037, 0.7284], ["Ho", 0.1577, 0.7784, 0.6143], ["O", 0.4716, 0.9962, 0.5008], ["Ho", 0.8569, 0.9883, 0.8974], ["O", 0.5341, 0.0845, 0.6473], ["Ho", 0.5489, 0.7143, 0.6271], ["Ho", 0.8518, 0.5377, 0.7794], ["Ho", 0.9064, 0.305, 0.9127], ["Ho", 0.7051, 0.8231, 0.8174], ["Ho", 0.2469, 0.2079, 0.9292], ["O", 0.6359, 0.1817, 0.5714], ["O", 0.5348, 0.4346, 0.5046], ["O", 0.3373, 0.8494, 0.994], ["O", 0.334, 0.8573, 0.5755], ["Ho", 0.3829, 0.2719, 0.8398], ["O", 0.5805, 0.1584, 0.9836], ["O", 0.8651, 0.8841, 0.9638], ["O", 0.2066, 0.9536, 0.6536], ["O", 0.7958, 0.7881, 0.5009], ["Ti", 0.2725, 0.2724, 0.5878], ["O", 0.7697, 0.6213, 0.9427], ["Ho", 0.3263, 0.4827, 0.6585], ["O", 0.2049, 0.1231, 0.8669], ["O", 0.1997, 0.1307, 0.7621], ["Ti", 0.3511, 0.5026, 0.8967], ["O", 0.4428, 0.3422, 0.5694], ["O", 0.4679, 0.8413, 0.6688], ["O", 0.9171, 0.1632, 0.8626], ["O", 0.0378, 0.9291, 0.4943], ["O", 0.1375, 0.6164, 0.4741], ["O", 0.2585, 0.3776, 0.8856], ["O", 0.7311, 0.398, 0.9309], ["O", 0.6839, 0.4337, 0.5872], ["Ho", 0.7566, 0.4921, 0.6612], ["O", 0.0592, 0.2432, 0.9535], ["Ti", 0.5387, 0.4809, 0.5668], ["Ho", 0.0678, 0.775, 0.7927], ["O", 0.6776, 0.8457, 0.7466], ["Ho", 0.8075, 0.2982, 0.5631], ["O", 0.957, 0.4121, 0.5738], ["O", 0.101, 0.9311, 0.5736], ["O", 0.4898, 0.3895, 0.7927], ["O", 0.0388, 0.9391, 0.8772], ["O", 0.8666, 0.9478, 0.5885], ["Ho", 0.6174, 0.3248, 0.7424], ["Ho", 0.4773, 0.8101, 0.5309], ["Ho", 0.3408, 0.7658, 0.7138], ["O", 0.7037, 0.1483, 0.7474], ["O", 0.7401, 0.9896, 0.6739], ["O", 0.5016, 0.5077, 0.6266], ["O", 0.2981, 0.5364, 0.9556], ["O", 0.9232, 0.6942, 0.7418], ["O", 0.0496, 0.7215, 0.9504], ["O", 0.017, 0.4508, 0.7785], ["O", 0.3622, 0.2217, 0.4589], ["Ho", 0.4912, 0.2014, 0.5229], ["O", 0.4252, 0.5646, 0.8463], ["O", 0.2155, 0.0317, 0.9537], ["Ho", 0.9263, 0.6505, 0.8982], ["Ho", 0.5423, 0.2688, 0.629], ["Ho", 0.3804, 0.985, 0.6249], ["O", 0.4247, 0.1681, 0.9034], ["O", 0.9457, 0.1951, 0.7703], ["O", 0.2449, 0.6591, 0.6594]]}, "structure_after_r2scan": {"lattice_angstrom": [[11.361, 0.0, 0.0], [0.0, 11.361, 0.0], [0.0, 0.0, 31.557]], "sites_fractional": [["Ge", 0.0322, 0.0099, 0.4472], ["Ge", 0.1977, 0.2597, 0.4681], ["Ge", 0.0068, 0.5157, 0.4565], ["Ge", 0.2263, 0.7274, 0.4485], ["Ge", 0.5292, 0.0139, 0.4474], ["Ge", 0.7382, 0.2332, 0.4494], ["Ge", 0.5301, 0.511, 0.4538], ["Ge", 0.7333, 0.7275, 0.4511], ["Ge", 0.1131, 0.3799, 0.408], ["Ge", 0.3875, 0.1284, 0.4079], ["Ge", 0.1305, 0.8705, 0.401], ["Ge", 0.3752, 0.6139, 0.4097], ["Ge", 0.6362, 0.3798, 0.4052], ["Ge", 0.8775, 0.1191, 0.4075], ["Ge", 0.6332, 0.8681, 0.4048], ["Ge", 0.879, 0.6218, 0.4066], ["Ge", 0.9986, 0.2487, 0.3613], ["Ge", 0.2544, 0.0046, 0.3605], ["Ge", 0.996, 0.75, 0.3594], ["Ge", 0.2501, 0.4949, 0.362], ["Ge", 0.5039, 0.2572, 0.3608], ["Ge", 0.7527, 0.9986, 0.3601], ["Ge", 0.4957, 0.7459, 0.362], ["Ge", 0.7559, 0.5033, 0.3593], ["Ge", 0.125, 0.125, 0.315], ["Ge", 0.375, 0.375, 0.315], ["Ge", 0.125, 0.625, 0.315], ["Ge", 0.375, 0.875, 0.315], ["Ge", 0.625, 0.125, 0.315], ["Ge", 0.875, 0.375, 0.315], ["Ge", 0.625, 0.625, 0.315], ["Ge", 0.875, 0.875, 0.315], ["Ge", 0.0, 0.0, 0.27], ["Ge", 0.25, 0.25, 0.27], ["Ge", 0.0, 0.5, 0.27], ["Ge", 0.25, 0.75, 0.27], ["Ge", 0.5, 0.0, 0.27], ["Ge", 0.75, 0.25, 0.27], ["Ge", 0.5, 0.5, 0.27], ["Ge", 0.75, 0.75, 0.27], ["Ge", 0.125, 0.375, 0.225], ["Ge", 0.375, 0.125, 0.225], ["Ge", 0.125, 0.875, 0.225], ["Ge", 0.375, 0.625, 0.225], ["Ge", 0.625, 0.375, 0.225], ["Ge", 0.875, 0.125, 0.225], ["Ge", 0.625, 0.875, 0.225], ["Ge", 0.875, 0.625, 0.225], ["Ge", 0.0, 0.25, 0.18], ["Ge", 0.25, 0.0, 0.18], ["Ge", 0.0, 0.75, 0.18], ["Ge", 0.25, 0.5, 0.18], ["Ge", 0.5, 0.25, 0.18], ["Ge", 0.75, 0.0, 0.18], ["Ge", 0.5, 0.75, 0.18], ["Ge", 0.75, 0.5, 0.18], ["Ge", 0.125, 0.125, 0.135], ["Ge", 0.375, 0.375, 0.135], ["Ge", 0.125, 0.625, 0.135], ["Ge", 0.375, 0.875, 0.135], ["Ge", 0.625, 0.125, 0.135], ["Ge", 0.875, 0.375, 0.135], ["Ge", 0.625, 0.625, 0.135], ["Ge", 0.875, 0.875, 0.135], ["Ge", 0.9893, 0.006, 0.0879], ["Ge", 0.2469, 0.2498, 0.0912], ["Ge", 0.9998, 0.506, 0.0869], ["Ge", 0.2401, 0.7489, 0.0883], ["Ge", 0.5053, 0.9937, 0.0909], ["Ge", 0.7518, 0.2523, 0.088], ["Ge", 0.5071, 0.4983, 0.0915], ["Ge", 0.7478, 0.7526, 0.0859], ["Ge", 0.1351, 0.3778, 0.043], ["Ge", 0.3642, 0.1084, 0.0515], ["Ge", 0.1003, 0.8699, 0.0427], ["Ge", 0.378, 0.6166, 0.0486], ["Ge", 0.6333, 0.3864, 0.0422], ["Ge", 0.8602, 0.1241, 0.0375], ["Ge", 0.6267, 0.8902, 0.0373], ["Ge", 0.8605, 0.6163, 0.0384], ["Ge", 0.9908, 0.2713, 0.001], ["Ge", 0.2515, 0.9766, 0.0048], ["Ge", 0.955, 0.768, 0.9916], ["Ge", 0.305, 0.4592, 0.0002], ["Ge", 0.491, 0.2433, 0.0168], ["Ge", 0.7012, 0.0533, 0.9764], ["Ge", 0.4688, 0.7653, 0.0045], ["Ge", 0.7649, 0.4731, 0.9789], ["Ti", 0.1708, 0.9474, 0.8681], ["Ho", 0.1076, 0.9714, 0.7143], ["O", 0.1789, 0.6229, 0.7935], ["O", 0.2863, 0.8155, 0.4895], ["O", 0.6441, 0.3132, 0.6712], ["O", 0.6134, 0.142, 0.4669], ["Ho", 0.0402, 0.6054, 0.6959], ["Ho", 0.5742, 0.657, 0.7328], ["O", 0.193, 0.8829, 0.8166], ["O", 0.5026, 0.7114, 0.9539], ["O", 0.9839, 0.9416, 0.7705], ["O", 0.3468, 0.9493, 0.7294], ["O", 0.1725, 0.418, 0.6002], ["O", 0.6023, 0.6474, 0.4678], ["Ho", 0.2313, 0.724, 0.941], ["O", 0.4816, 0.4405, 0.8954], ["Ho", 0.9927, 0.0379, 0.6169], ["Ti", 0.3405, 0.0858, 0.7565], ["O", 0.2048, 0.3556, 0.7959], ["O", 0.2756, 0.8557, 0.8948], ["O", 0.4043, 0.7042, 0.7669], ["Ho", 0.0802, 0.3045, 0.7421], ["Ho", 0.9269, 0.8231, 0.5407], ["O", 0.4071, 0.0881, 0.8099], ["O", 0.7019, 0.0004, 0.8374], ["O", 0.8031, 0.1244, 0.9405], ["O", 0.9429, 0.9752, 0.6811], ["O", 0.0242, 0.2019, 0.6854], ["O", 0.5508, 0.869, 0.5856], ["O", 0.4118, 0.557, 0.7061], ["O", 0.2238, 0.6292, 0.8814], ["O", 0.6797, 0.6756, 0.6634], ["O", 0.7083, 0.3676, 0.7951], ["O", 0.9407, 0.6373, 0.8272], ["Ho", 0.5541, 0.2823, 0.9203], ["O", 0.0414, 0.6728, 0.5614], ["Ho", 0.7522, 0.1824, 0.8095], ["O", 0.8574, 0.1894, 0.6208], ["O", 0.3894, 0.3288, 0.98], ["O", 0.4421, 0.1739, 0.7269], ["Ho", 0.0736, 0.4921, 0.5459], ["O", 0.1132, 0.1846, 0.5952], ["Ho", 0.2062, 0.9668, 0.527], ["O", 0.3222, 0.2722, 0.6359], ["Ho", 0.8427, 0.1339, 0.6992], ["O", 0.1951, 0.3228, 0.5193], ["O", 0.1404, 0.1091, 0.4734], ["O", 0.501, 0.8459, 0.8455], ["Ho", 0.0097, 0.3264, 0.632], ["O", 0.6437, 0.9676, 0.9297], ["O", 0.6142, 0.2236, 0.8603], ["O", 0.5028, 0.6351, 0.5547], ["O", 0.9191, 0.4607, 0.6721], ["O", 0.9035, 0.3915, 0.9795], ["Ho", 0.8275, 0.8117, 0.6881], ["O", 0.9535, 0.4559, 0.8836], ["O", 0.7964, 0.2758, 0.4973], ["Ho", 0.5219, 0.0322, 0.8659], ["Ho", 0.6778, 0.7726, 0.9377], ["Ho", 0.334, 0.7426, 0.8305], ["O", 0.9718, 0.7342, 0.6515], ["O", 0.1786, 0.4488, 0.7097], ["Ho", 0.0264, 0.0841, 0.8097], ["O", 0.7694, 0.7814, 0.8781], ["O", 0.6491, 0.6198, 0.8012], ["Ho", 0.5663, 0.9992, 0.7103], ["Ho", 0.0826, 0.4863, 0.8304], ["O", 0.1285, 0.7818, 0.7257], ["Ho", 0.315, 0.5065, 0.7661], ["Ho", 0.5697, 0.4624, 0.8323], ["Ho", 0.6731, 0.0062, 0.6044], ["O", 0.3243, 0.1127, 0.5602], ["O", 0.6816, 0.4974, 0.7244], ["Ho", 0.132, 0.7678, 0.6125], ["O", 0.4719, 0.988, 0.4992], ["Ho", 0.8317, 0.9851, 0.8914], ["O", 0.5131, 0.0718, 0.6452], ["Ho", 0.5295, 0.7023, 0.6225], ["Ho", 0.8206, 0.5319, 0.7757], ["Ho", 0.885, 0.2939, 0.9116], ["Ho", 0.6657, 0.8136, 0.8169], ["Ho", 0.2244, 0.1982, 0.9234], ["O", 0.6152, 0.1712, 0.5703], ["O", 0.5176, 0.4296, 0.5015], ["O", 0.3345, 0.8453, 0.9883], ["O", 0.3112, 0.846, 0.5726], ["Ho", 0.3383, 0.2598, 0.8321], ["O", 0.576, 0.161, 0.9772], ["O", 0.8491, 0.8514, 0.9624], ["O", 0.1906, 0.9341, 0.6517], ["O", 0.783, 0.7831, 0.4987], ["Ti", 0.2492, 0.2612, 0.5834], ["O", 0.7752, 0.6027, 0.9448], ["Ho", 0.2998, 0.4727, 0.6551], ["O", 0.1806, 0.1145, 0.8617], ["O", 0.1787, 0.123, 0.7592], ["Ti", 0.3283, 0.5009, 0.8904], ["O", 0.4232, 0.3314, 0.5656], ["O", 0.4436, 0.8216, 0.6649], ["O", 0.894, 0.1553, 0.8578], ["O", 0.0215, 0.9245, 0.4931], ["O", 0.1304, 0.6184, 0.4718], ["O", 0.24, 0.3718, 0.8813], ["O", 0.7169, 0.3776, 0.9357], ["O", 0.659, 0.4251, 0.5862], ["Ho", 0.734, 0.4822, 0.6588], ["O", 0.046, 0.2398, 0.9488], ["Ti", 0.5167, 0.4739, 0.5634], ["Ho", 0.039, 0.7651, 0.7873], ["O", 0.6476, 0.8362, 0.7444], ["Ho", 0.7825, 0.2893, 0.5638], ["O", 0.9316, 0.4029, 0.5743], ["O", 0.0784, 0.921, 0.5726], ["O", 0.4562, 0.3717, 0.7881], ["O", 0.0116, 0.928, 0.8698], ["O", 0.844, 0.9417, 0.5858], ["Ho", 0.59, 0.3153, 0.7381], ["Ho", 0.4562, 0.8065, 0.5288], ["Ho", 0.3111, 0.7549, 0.7085], ["O", 0.6803, 0.1412, 0.7434], ["O", 0.7193, 0.979, 0.6718], ["O", 0.4671, 0.5081, 0.6204], ["O", 0.2894, 0.536, 0.9515], ["O", 0.8986, 0.683, 0.7377], ["O", 0.0406, 0.7092, 0.9474], ["O", 0.9818, 0.4379, 0.7751], ["O", 0.3496, 0.2123, 0.4578], ["Ho", 0.4745, 0.1905, 0.5206], ["O", 0.389, 0.5505, 0.8359], ["O", 0.213, 0.0381, 0.9565], ["Ho", 0.9125, 0.6412, 0.8956], ["Ho", 0.5151, 0.2554, 0.6256], ["Ho", 0.3647, 0.9639, 0.6232], ["O", 0.4018, 0.1744, 0.8958], ["O", 0.9201, 0.1858, 0.7661], ["O", 0.2159, 0.6462, 0.6567]]}, "definitions": "The barrier for holes is the channel's valence edge less the insulator's, and that for electrons is the insulator's conduction edge less the channel's. By our own rule, the glass's valence edge passes over one filled level for every 20 anions, which in oxides usually puts it 0.2 to 0.7 eV under the highest, and with nitrogen can put it further. Its conduction edge passes over up to as many empty levels that are spread over fewer than ten atoms.", "run_times": ["r²SCAN and HSE06 on the channel's crystal in our DFT code (8 atoms): 44 s on 16 vCPUs (Intel Xeon).", "melt, quench and vibrations of the glass with PET-MAD, 6 runs (102 atoms): 1,034 to 1,215 s each on 4 vCPUs (Intel Xeon).", "r²SCAN relaxation of the glass in our DFT code, 6 runs (102 atoms): 118 to 416 s each on 16 vCPUs (AMD EPYC, Intel Xeon).", "levels of the glass in our DFT code, once with HSE06 and twice with dielectric-dependent PBE0, 6 runs (102 atoms): 356 to 651 s each on 16 vCPUs (AMD EPYC, Intel Xeon).", "melt and quench of the insulator on the channel with PET-MAD, 10 runs (224 atoms): 437 to 1,447 s each on 16 vCPUs (AMD EPYC, Intel Xeon).", "r²SCAN relaxation of the stack in our DFT code, 10 runs (224 atoms): 408 to 988 s each on 16 vCPUs (AMD EPYC, Intel Xeon)."]}